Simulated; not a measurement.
{"formula": "IrCuZn2", "space_group": "Cmmm", "property": "Mössbauer parameters", "of": {"nucleus": "193Ir"}, "method": {"name": "r²SCAN", "program": "dft", "known_error": "These runs use's own PAW data, which differ from the ground state's."}, "notes": ["Spin–orbit coupling is left out, which can move the gradients at and beside Ir. In our tests it moved some heavy elements' by next to nothing, and Bi's in Bi₂Se₃ by over half.", "Where the asymmetry is near 1, the signs and Vzz's axis say little."], "values": {"sites": {"Ir": {"isomer_shift_mm_per_s": -0.77, "quadrupole_splitting_mm_per_s": 2.4, "Vzz_1e21_V_per_m2": 13.8, "asymmetry": 0.9, "Vzz_axis": "along b"}}}, "structure": {"cell": {"a": 5.507, "b": 6.456, "c": 2.954}, "sites": [["Ir", "2a", 0, 0, 0], ["Cu", "2b", 0.5, 0, 0], ["Zn", "4f", 0.25, 0.25, 0.5]], "relaxed_in": "r²SCAN", "starting_structure": "a calculated one from the Alexandria database"}, "ground_state": {"method": "r²SCAN", "program": "dft", "energy_above_hull_meV_per_atom": 0, "magnetic_order": "none"}, "notes_on_the_results": {"notes": ["The parameters are for atoms at rest. Velocities are for the γ ray of 73 keV. The splitting has the sign of eQVzz, for the ground level's tabulated quadrupole moment Q of +751 mb (Stone, IAEA, INDC(NDS)-0833, 2021).", "By Löwdin's projections in the DFT code, Ir's d orbitals hold 8.55 electrons, and dxy + dx²−y² − (dxz + dyz)/2 − dz² is −0.07, with z along the axis of Vzz. These counts move charge from anions to cations, so they compare only between sites with like neighbours, and to about 0.03 electron. A positive imbalance makes Vzz more positive, but uneven p orbitals, which aren't counted, often outweigh it.", "The isomer shift is against Ir metal, from the density at the nucleus by a straight line that is fitted to the measured shifts of 7 sites. So few sites make the known error itself unsure, and five of them are complex ions, which we calculated in salts of our own choice."]}, "run_times": {"this_property": ["r²SCAN single point with electric field gradients (4 atoms, 19,604 k-points): 1.7 min on 4 vCPUs (Intel Xeon).", "r²SCAN single point with electric field gradients on a coarser k-mesh as a check (4 atoms, 7,650 k-points): 30 s on 4 vCPUs (Intel Xeon).", "r²SCAN single point (4 atoms, 4,096 k-points): 35 s on 4 vCPUs (AMD EPYC).", "Together these used 11 vCPU-minutes."]}}